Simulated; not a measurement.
{"formula": "Rb2CuPdF6", "space_group": "I4/mmm", "property": "magnetic ground state among collinear orders", "method": {"name": "r²SCAN", "program": "dft", "known_error": "On insulators without a U in our tests, it told rightly whether a magnet has a net moment or is an antiferromagnet in 124 of 135, missed measured ordered moments by 0.4 μB on average, and gave an order to 9 of 22 that really have none. Its competing phases and elements may have used any of our builds. Put on one zero, their energies agreed within 0.13 meV per atom in nine of ten, but about one magnetic run in fifty ended in another state."}, "notes": ["The moments are spins alone, and a site's is that within a sphere whose radius is about 0.4 of its atom's shortest bond.", "A label such as F1 counts that element's sites, in the structure's order."], "caution": "Some of these results are doubtful; see the notes after them.", "structure": {"cell": {"a": 5.813, "c": 8.774}, "sites": [["Rb", "4d", 0, 0.5, 0.25], ["Cu", "2a", 0, 0, 0], ["Pd", "2b", 0, 0, 0.5], ["F", "4e", 0, 0, 0.2567], ["F", "8h", 0.2345, 0.2345, 0]], "relaxed_in": "r²SCAN", "starting_structure": "a calculated one from the Materials Project"}, "values": {"magnetic_order": "antiferromagnetic", "kind_of_order_is_decided_in_this_method": true, "net_moment_μB_per_formula_unit": 0.0, "site_moments_μB": {"Cu": [0.69, -0.69], "Pd": [1.27, -1.27], "F1": [0.07, -0.07]}, "list_of_orders": [{"order": "Cu opposed to Pd (spins opposed in all of the Cu–Pd pairs at 4.18 Å) (0.5 μB on Cu)", "energy_meV_per_magnetic_atom": 0}, {"order": "the ground state's order (spins opposed in 2/3 of the Cu–Pd pairs at 4.18 Å)", "energy_meV_per_magnetic_atom": 2.5}, {"order": "spins opposed in 1/3 of the Cu–Pd pairs at 4.18 Å", "energy_meV_per_magnetic_atom": 57}, {"order": "spins opposed in half of the Cu–Pd pairs at 4.18 Å", "energy_meV_per_magnetic_atom": 77}]}, "ground_state": {"method": "r²SCAN", "program": "dft", "energy_above_hull_meV_per_atom": 9}, "notes_on_the_results": {"notes": ["By their coarse meshes of k-points, the list's energies can be several meV off.", "The crystal's relaxation began in space group Fm-3m with 10 atoms in the primitive cell, and didn't keep that symmetry.", "Spins are opposed in all of the Cu–Pd pairs at 4.11 Å and in none at 4.39 Å. The spins form alternating (100) layers, 2.9 Å apart. In the usual cubic axes of the undistorted crystal, they are (110) layers. The pairs that F bridges at over 140° are Cu–F–Pd at 4.11 Å (180°), all opposed; and Cu–F–Pd at 4.39 Å (180°), all parallel.", "This is the lowest state found from seven collinear starts. The list's distances and energies, per Cu or Pd atom, are from rougher runs with fewer k-points, on the structure to which parallel spins first relaxed. With the two compared states relaxed and with the full k-points, this state lies 16.3 meV per Cu or Pd atom below the state that parallel spins led to. The order that is lowest in the list ends 16.3 meV per Cu or Pd atom above this one. Some spins of a parallel start turned over by themselves, so there is no relaxed parallel state to compare with. The list leaves out the state without moments, which lies at +210.", "This order ends lower than in the list, after a relaxation that strains the crystal by up to 4.9% and shifts atoms by up to 0.12 Å.", "The state that parallel spins led to gains 67 meV per Cu or Pd atom by a distortion that changes the crystal's symmetry, to which an opposed order led, and the comparison allows for that.", "Without a U, the gap in r²SCAN of a compound with moments on an open d shell can be several times too narrow."]}}